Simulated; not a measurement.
{"formula": "TaVC", "space_group": "P3m1", "property": "relaxed structure and formation energy", "method": {"name": "r²SCAN", "program": "dft", "known_error": "On alloys and other crystals with few anions or none in our tests, it missed measured formation enthalpies by 0.05 eV per atom and volumes by 1.5% on average. Its competing phases and elements may have used one too. Put on one zero, their energies agreed within 0.13 meV per atom in nine of ten, but about one magnetic run in fifty ended in another state."}, "notes": ["A learned potential took the relaxation's first steps, and DFT finished it. No distortion of lower symmetry was looked for, except any that an order of spins or orbitals brings, so the crystal may be unstable against one.", "The values with spin–orbit coupling rest on a further run, with no atom moved. All the others leave it out.", "The hull is built from a list of measured and predicted phases of these elements, in the same method. Most of those were relaxed by a learned potential and then loosely by DFT, which in a few left the potential's cell as it was.", "In our tests the cohesive energies of 22 transition metals missed by 0.4 eV per atom on average, and a compound carries its elements' errors in proportion.", "The states at the Fermi level are averaged over about 0.1 eV.", "The formation energy is relative to bcc Ta, bcc V and graphite.", "Our list of phases has no other structure of this formula, so none was compared."], "values": {"formation_energy_eV_per_atom": -0.577, "energy_above_hull_meV_per_atom": 58, "cohesive_energy_eV_per_atom": 7.32, "band_gap_eV": 0.0, "states_at_fermi_level_per_eV_per_atom": 0.3, "unenhanced_sommerfeld_coefficient_mJ_per_K2_per_mol_of_atoms": 0.7, "density_g_per_cm3": 10.92, "volume_Å3_per_atom": 12.36, "magnetic_order": "none", "formation_energy_with_spin_orbit_eV_per_atom": -0.582, "band_gap_with_spin_orbit_eV": 0.0, "states_at_fermi_level_with_spin_orbit_per_eV_per_atom": 0.28, "dimensions_of_bonding": 3, "is_polar": true, "nearest_neighbours_Å": {"V–C": 2.05, "Ta–C": 2.17}, "neighbours": {"Ta": "3 C at 2.17 Å, 6 V (3 at 2.91 and 3 at 2.95 Å) and 6 Ta at 3.01 Å", "V": "3 C at 2.05 Å, 6 Ta (3 at 2.91 and 3 at 2.95 Å) and 6 V at 3.01 Å", "C": "3 V at 2.05 Å and 3 Ta at 2.17 Å [CV₃Ta₃ octahedron, angles 88 to 95°]"}, "lowest_mixture_of_other_formulas": [{"formula": "Ta2C", "space_group": "P-3m1", "share_of_atoms": 0.5, "formation_energy_eV_per_atom": -0.698, "structure_is_from": "the Materials Project"}, {"formula": "V2C", "space_group": "Pnma", "share_of_atoms": 0.5, "formation_energy_eV_per_atom": -0.572, "structure_is_by_analogy": true}], "energy_above_that_mixture_meV_per_atom": 58}, "structure": {"cell": {"a": 3.01, "c": 4.723}, "sites": [["Ta", "1a", 0, 0, 0], ["V", "1b", "1/3", "2/3", 0.4948], ["C", "1c", "2/3", "1/3", 0.7241]], "relaxed_in": "r²SCAN", "before_relaxation": {"source": "a calculated one from the Alexandria database", "space_group": "P3m1", "cell": {"a": 3.03, "c": 4.744}, "sites": [["Ta", "1a", 0, 0, 0], ["V", "1b", "1/3", "2/3", 0.4967], ["C", "1c", "2/3", "1/3", 0.7261]]}}, "notes_on_the_results": {"notes": ["The V₂C in the mixture lies 9 meV per atom below a measured form, which is in space group Pbcn (COD 1533881).", "No lower state came from starting with parallel or opposed spins.", "It has no gap, as the valence and conduction bands overlap, by at least 0.62 eV.", "With spin–orbit coupling it has no gap, as the valence and conduction bands overlap by at least 0.47 eV. Without it there is none, as they overlap by at least 0.62 eV. The two overlaps come from different k-points, so a change in them needn't all be the coupling's."]}, "run_times": {"relaxation_and_ground_state": ["The learned potential PET-OMat, first guess at the structure, which DFT may not use (3 atoms): 11 s on 4 vCPUs (AMD EPYC).", "r²SCAN single point, 10 runs: from 4 s (3 atoms, 972 k-points, spin-polarised, light settings) to 15 s (6 atoms, 588 k-points, spin-polarised, light settings) on 4 vCPUs, summing to 85 s.", "r²SCAN relaxation, 2 runs (3 atoms): 7 s (1,176 k-points, 5 steps) and 33 s (6,776 k-points, 3 steps) on 4 vCPUs.", "r²SCAN single point with band energies, 3 runs (3 atoms, 1,521 k-points): from 7 s (bands at 29 k-points) to 34 s (bands at 2,338 k-points) on 4 vCPUs (Intel Xeon), summing to 56 s.", "r²SCAN single point with density of states (3 atoms, 4,332 k-points): 11 s on 4 vCPUs (AMD EPYC).", "r²SCAN+SOC single point with density of states (3 atoms, 4,332 k-points): 8 s on 16 vCPUs (AMD EPYC).", "r²SCAN+SOC single point with band energies (3 atoms, 4,332 k-points, bands at 10 k-points): 68 s on 4 vCPUs (AMD EPYC 7R43).", "Together these used 20 vCPU-minutes."]}}